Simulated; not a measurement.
{"formula": "K2Zn2TeO6", "space_group": "C2/m", "property": "Bader charges", "method": {"name": "r²SCAN, with Bader's analysis of the density", "program": "our DFT code", "known_error": "In our tests on over 100 crystals, our DFT code's and VASP's mean charges of an element differed by 0.01 e in the median, and by about 0.3 e at most, in perchlorates, where our DFT code's match a calculation with all the electrons."}, "notes": ["A Bader charge is not an oxidation state: in a salt it's usually smaller, and in an alloy it also counts how the atoms share the space.", "Our own script averages the atoms' charges, and gives any maximum of the density on a bond between two like atoms of a non-metal or metalloid to those atoms.", "The values leave out spin–orbit coupling.", "The remaining notes are on the crystal's structure and ground state.", "The gap in r²SCAN is typically 20 to 30% too narrow, by our tests."], "structure": {"cell": {"a": 5.403, "b": 9.171, "c": 6.528, "beta": 108.76}, "sites": [["K", "4g", 0, 0.1765, 0], ["Zn", "4h", 0, 0.3348, 0.5], ["Te", "2c", 0, 0, 0.5], ["O", "4i", 0.2405, 0, 0.3322], ["O", "8j", 0.2139, 0.1543, 0.6739]], "relaxed_in": "r²SCAN", "starting_structure": "a calculated one, made by putting other elements into a structure from the Materials Project or the Crystallography Open Database and relaxing it with the learned potential PET-OMat"}, "values": {"mean_charges_e": {"K": 0.86, "Zn": 1.34, "Te": 3.35, "O": -1.29}, "mean_basin_volumes_Å3": {"K": 18.2, "Zn": 9.3, "Te": 8.7, "O": 14.4}}, "ground_state": {"method": "r²SCAN", "program": "our DFT code", "energy_above_hull_meV_per_atom": 2, "magnetic_order": "none"}, "notes_on_the_results": {"notes": ["The basins leave out 2% of the cell, where the density is under 0.001 electrons per bohr³."]}, "run_times": {"this_property": ["Our DFT code, r²SCAN single point with Bader charges (11 atoms, 240 k-points): 33 s on 4 vCPUs (Intel Xeon)."]}}